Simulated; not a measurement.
{"formula": "CaMg2(SO4)3", "space_group": "P6_3/m", "property": "Seebeck coefficient against doping and temperature", "of": {"carriers": "holes"}, "method": {"name": "Boltzmann equation at a constant relaxation time, on r²SCAN's bands with spin–orbit coupling", "program": "The DFT code and BoltzTraP2 26.3.1", "known_error": "In our only tests with gaps over 1 eV in r²SCAN, on three oxides and TiCoSb, whose gaps reach 2.2 eV, it fell short of all 14 measured coefficients, typically by a third."}, "notes": ["BoltzTraP2 interpolated the bands from 30 k-points that symmetry leaves distinct, and misses further points near the edges by about 3 meV.", "Each mass is that of one parabolic band with as many holes and the same conductivity or Seebeck coefficient.", "The values without an axis are for grains of all orientations side by side.", "While one sign of carrier conducts, the coefficient depends on how the relaxation time changes with energy, and not on its length. The second set of values has scattering in proportion to the density of states, which in doped crystals missed measurements by more, nearly always falling short, and sometimes had the wrong sign.", "Doping only moves the Fermi level in the static crystal's bands, which is crude at 10²¹ per cm³. Phonon drag and polarons are left out, and whether the crystal can be so doped or so heated isn't calculated.", "The remaining notes are on the crystal's structure and ground state.", "The gap in r²SCAN is typically 20 to 30% too narrow, by our tests."], "caution": "Some of these results are doubtful; see the notes after them.", "values": {"net_doping_per_cm3": [1e+18, 1e+19, 1e+20, 1e+21], "seebeck_coefficient_microvolt_per_K": {"300 K": [811, 613, 414, 216], "600 K": [878, 679, 481, 283], "900 K": [913, 714, 516, 318]}, "seebeck_coefficient_with_scattering_by_density_of_states_microvolt_per_K": {"300 K": [782, 583, 385, 191], "600 K": [871, 673, 475, 279], "900 K": [921, 723, 525, 328]}, "seebeck_coefficient_by_axis_microvolt_per_K": {"a": {"300 K": [809, 610, 412, 212], "600 K": [865, 667, 468, 270], "900 K": [901, 703, 505, 306]}, "c": {"300 K": [813, 615, 417, 220], "600 K": [889, 690, 492, 295], "900 K": [922, 724, 525, 327]}}, "conductivity_over_relaxation_time_1e18_per_ohm_m_s": {"300 K": [0.0012, 0.012, 0.12, 1.1], "600 K": [0.00072, 0.0072, 0.072, 0.69], "900 K": [0.00055, 0.0055, 0.054, 0.53]}, "conductivity_over_relaxation_time_by_axis_1e18_per_ohm_m_s": {"a": {"300 K": [0.00093, 0.0093, 0.092, 0.86], "600 K": [0.00052, 0.0052, 0.051, 0.49], "900 K": [0.00037, 0.0037, 0.037, 0.36]}, "c": {"300 K": [0.0018, 0.018, 0.18, 1.6], "600 K": [0.0011, 0.011, 0.11, 1.1], "900 K": [0.0009, 0.009, 0.09, 0.88]}}, "fermi_level_below_the_valence_band_top_eV": {"300 K": [-0.2, -0.14, -0.08, -0.02], "600 K": [-0.45, -0.33, -0.21, -0.09], "900 K": [-0.71, -0.53, -0.35, -0.17]}, "conductivity_mass_in_electron_masses": {"300 K": [23, 23, 23, 25], "600 K": [39, 39, 39, 41], "900 K": [52, 52, 52, 53]}, "seebeck_mass_in_electron_masses": {"300 K": [12, 12, 12, 11], "600 K": [9.8, 9.8, 9.8, 9.6], "900 K": [8.6, 8.6, 8.5, 8.4]}, "highest_power_factor_over_relaxation_time_1e10_W_per_m_K2_s": {"300 K": 5.2, "600 K": 5.5, "900 K": 5.4}, "doping_at_that_power_factor_per_cm3": {"300 K": 1e+21, "600 K": 1e+21, "900 K": 1e+21}, "seebeck_coefficient_at_that_power_factor_microvolt_per_K": {"300 K": 216, "600 K": 283, "900 K": 318}, "gap_of_these_bands_eV": 6.62}, "structure": {"cell": {"a": 8.323, "c": 7.381}, "sites": [["Ca", "2b", 0, 0, 0], ["Mg", "4f", "1/3", "2/3", 0.0484], ["S", "6h", 0.3624, 0.033, 0.25], ["O", "6h", 0.0441, 0.203, 0.25], ["O", "6h", 0.1254, 0.5235, 0.25], ["O", "12i", 0.1442, 0.7052, 0.5854]], "relaxed_in": "r²SCAN", "starting_structure": "a calculated one from the Materials Project"}, "ground_state": {"method": "r²SCAN", "program": "dft", "energy_above_hull_meV_per_atom": 6, "magnetic_order": "none"}, "notes_on_the_results": {"notes": ["The holes are so heavy that they may hop rather than move in bands, which the calculation assumes.", "The bands have a gap of 6.62 eV, against a gap of 6.62 eV without spin–orbit coupling.", "Within 0.3 eV of their top, the valence bands have maxima at M (one valley), at M (3 valleys, 0.03 eV lower), at H (one valley, 0.07 eV lower), at H (one valley, 0.09 eV lower) and further off at other points. Valleys with a barrier of under 15 meV between them count as one.", "The highest power factor is sought among the dopings of 10¹⁷ to 10²¹ per cm³ that give the coefficient the carriers' own sign, and leave the Fermi level within 0.5 eV of the gap. At 300, 600 and 900 K it is still rising at one of those limits."]}, "run_times": {"this_property": ["r²SCAN+SOC single point with band energies, 2 runs (36 atoms, 3×3×3 k-mesh): 26 s (bands at 15 k-points) and 81 s (bands at 51 k-points) on 16 vCPUs (AMD EPYC).", "BoltzTraP2, band interpolation and Boltzmann transport (36 atoms, 23 bands, 30 irreducible k-points): 5 s on 4 vCPUs (Intel Xeon).", "BoltzTraP2, band interpolation and search for valleys (36 atoms, 23 bands, 30 irreducible k-points): 2 s on 4 vCPUs (Intel Xeon).", "Together these used 29 vCPU-minutes."]}}